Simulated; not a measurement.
{"formula": "Co3B", "space_group": "I-4", "property": "electric field gradients and quadrupole couplings", "method": {"name": "r²SCAN", "program": "dft", "known_error": "In our tests on 74 crystals, none a known magnet or with a U, 83 quadrupole couplings lay typically 10% from the measured ones, but small ones can be far off, and in four salts with nearly degenerate d orbitals Fe's Mössbauer splittings were mostly 1.6 to 3 times too large."}, "notes": ["The gradients are for atoms at rest. Vzz is the tensor's principal value of largest size. A coupling is the size of eQVzz/h, for the isotope's tabulated quadrupole moment Q (Stone, IAEA, INDC(NDS)-0833, 2021). A site's number counts its element's sites in the structure's order.", "The gradients are those of the magnetic state, whose order, uneven filling of the orbitals or slight distortion can give a site a gradient or an asymmetry that the structure's symmetry forbids. Where it makes a site's atoms differ, the largest is given. An NQR line leaves out the hyperfine field of that order, which would split it.", "The remaining notes are on the crystal's structure and ground state.", "r²SCAN puts the magnetic metals Cr, Fe and Co too low in energy beside many of their compounds, so one that has been made can seem unstable, most of all where that element is among its competing phases.", "r²SCAN can give a metal moments that are too large, or that the real one lacks, and can choose the wrong order."], "caution": "Some of these results are doubtful; see the notes after them.", "values": {"sites": {"Co1": {"Vzz_1e21_V_per_m2": 0.96, "asymmetry": 0.31, "isotope": "59Co", "quadrupole_coupling_size_MHz": 9.7, "highest_NQR_line_MHz": 2.06}, "Co2": {"Vzz_1e21_V_per_m2": -1.5, "asymmetry": 0.52, "isotope": "59Co", "quadrupole_coupling_size_MHz": 15.2, "highest_NQR_line_MHz": 3.17}, "Co3": {"Vzz_1e21_V_per_m2": 2.76, "asymmetry": 0.41, "isotope": "59Co", "quadrupole_coupling_size_MHz": 28.0, "highest_NQR_line_MHz": 5.91}, "B": {"Vzz_1e21_V_per_m2": 0.28, "asymmetry": 0.34, "Vzz_axis": "towards a neighbouring Co", "isotope": "11B", "quadrupole_coupling_size_MHz": 0.272, "highest_NQR_line_MHz": 0.138}}}, "structure": {"cell": {"a": 8.423, "c": 4.139}, "sites": [["Co", "8g", 0.0275, 0.1401, 0.2343], ["Co", "8g", 0.0835, 0.6088, 0.006], ["Co", "8g", 0.1743, 0.7183, 0.5054], ["B", "8g", 0.0405, 0.2059, 0.7374]], "relaxed_in": "r²SCAN", "starting_structure": "a guess, made by putting other elements into another crystal's structure, and relaxing or resizing it with learned potentials"}, "ground_state": {"method": "r²SCAN", "program": "dft", "energy_above_hull_meV_per_atom": 38, "magnetic_order": "ferromagnetic"}, "notes_on_the_results": {"notes": ["By Löwdin's projections, B's p orbital along the axis of Vzz holds 0.97 electrons, and the two across it 0.99 each on average. These counts move charge from anions to cations, so they compare only between sites with like neighbours, and to about 0.03 electron. In our tests an imbalance of under 0.2 electron followed the gradient poorly.", "At Co1, Co2 and Co3, a coarser mesh of k-points may change the gradient by up to a quarter, or by 0.04 × 10²¹ V/m² where it is small."]}, "run_times": {"this_property": ["r²SCAN single point with electric field gradients, 2 runs (16 atoms, spin-polarised): 2.1 min (648 k-points) and 2.7 min (1,296 k-points) on 16 vCPUs (AMD EPYC).", "r²SCAN single point (16 atoms, 648 k-points, spin-polarised): 2.5 min on 16 vCPUs (AMD EPYC).", "Together these used 2.0 vCPU-hours."]}}